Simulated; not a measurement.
{"formula": "CsBiSiO4", "space_group": "P2_1/m", "property": "refractive index and optical absorption", "method": {"name": "r²SCAN with spin–orbit coupling, by independent particles, with the shift that would give HSE06's gap without the coupling, and without excitons, local fields or phonons", "program": "dft", "known_error": "In our tests it missed 15 measured gaps of compounds of Tl, Pb or Bi by 0.4 eV on average, mostly too low, and eight refractive indices were 4% too high."}, "notes": ["Each transition is smeared by 0.1 eV, which limits how well an onset is placed.", "The remaining notes are on the crystal's structure and ground state.", "With spin–orbit coupling a gap in r²SCAN is usually too narrow, so it needn't be nearer the real one than the gap without."], "values": {"refractive_index_at_long_wavelengths": 1.82, "electronic_permittivity": 3.32, "refractive_index_at_589_nm": 1.86, "refractive_index_at_589_nm_by_polarisation": {"at 3° from c": 1.82, "along b": 1.85, "nearly perpendicular to the bc plane": 1.91}, "birefringence_at_long_wavelengths": 0.072, "birefringence_at_589_nm": 0.084, "abbe_number": 28, "onset_of_direct_absorption_at_1_per_μm_eV": 4.46, "onset_above_band_gap_eV": 0.03, "onset_of_direct_absorption_at_10_per_μm_eV": 4.78, "direct_absorption_at_589_nm_per_μm": 0, "efficiency_of_an_ideal_solar_cell_0.5_μm_thick_by_direct_absorption_percent": 0.0}, "structure": {"cell": {"a": 6.226, "b": 5.729, "c": 7.86, "beta": 108.1}, "sites": [["Cs", "2e", 0.2154, 0.25, 0.457], ["Bi", "2e", 0.2621, 0.25, 0.9688], ["Si", "2e", 0.7611, 0.25, 0.8443], ["O", "2e", 0.894, 0.25, 0.6989], ["O", "2e", 0.9544, 0.25, 0.0449], ["O", "4f", 0.4022, 0.5199, 0.1678]], "relaxed_in": "r²SCAN", "starting_structure": "a calculated one from the Alexandria database"}, "ground_state": {"method": "r²SCAN", "program": "dft", "energy_above_hull_meV_per_atom": 22, "magnetic_order": "none"}, "notes_on_the_results": {"notes": ["Every transition is moved up by 0.79 eV, which without the coupling would make the least direct gap 4.89 eV, as in HSE06. The coupling narrows r²SCAN's least direct gap by 0.43 eV, to 3.68 eV, which the shift makes 4.46 eV. It narrows r²SCAN's band gap by 0.42 eV, and the same change turns the 4.86 eV in HSE06 into 4.43 eV.", "The polarisations' onsets lie close together: their spread, from where one reaches 1 per μm to where all do, is 0.06 eV.", "Up to 11 eV, the mean ε₂, smoothed by 0.1 eV, has peaks of 2.3 at 5.8 eV, 3.1 at 6.8 eV and 3.2 at 7.7 eV.", "Without the coupling, by the same functional and shift, absorption would reach 1 per μm at 4.89 eV, which is 0.03 eV above its band gap of 4.86 eV; the spread between polarisations would be 0.40 eV; the index at 589 nm would be 1.84; the Abbe number would be 33.0; a film's efficiency would be 0.0%.", "The remaining notes are on the crystal's structure and ground state.", "Without spin–orbit coupling, a wide gap in r²SCAN of an oxide of Bi is typically within about 10% of the measured edge of absorption."]}, "run_times": {"this_property": ["r²SCAN single point (14 atoms, 36 k-points): 10 s on 4 vCPUs (Intel Xeon).", "HSE06 single point with band energies (14 atoms, 24 k-points, bands at 7 k-points): 11 s on 16 vCPUs (AMD EPYC).", "r²SCAN+SOC single point with band energies (14 atoms, 36 k-points, with a search for the band edges over many further k-points): 20 s on 16 vCPUs (Intel Xeon).", "r²SCAN+SOC single point with independent-particle optics (14 atoms, 48 k-points, 1,296-point k-mesh for the optics, 210 bands): 6.6 min on 16 vCPUs (AMD EPYC).", "r²SCAN single point with independent-particle optics (14 atoms, 48 k-points, 1,296-point k-mesh for the optics, 105 bands): 36 s on 16 vCPUs (AMD EPYC).", "r²SCAN single point with independent-particle optics (14 atoms, 72 k-points, 36-point k-mesh for the optics, 105 bands, k·p interpolation between the k-points): 58 s on 4 vCPUs (Intel Xeon).", "Together these used 2.1 vCPU-hours."]}}